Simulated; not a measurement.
{"formula": "Li3TaO4", "space_group": "P2/c", "property": "surface energy and band edges", "of": {"face": "(1 0 0)", "terminations": ["half a plane of Li, with 2 O at 0.55 Å beneath it as cut", "half a plane of Li, with 2 O at 0.55 Å beneath it as cut"]}, "method": {"name": "r²SCAN on a slab, with HSE06 for the band edges that are marked so", "program": "dft", "known_error": "In our tests on ten faces, ionisation energies were on average 0.4 eV off in HSE06 and 0.8 in r²SCAN, and up to 1.1 and 1.7 too low (MgO), and seven faces' affinities 0.3 and 0.4 eV off on average, and up to 0.9 and 1.2; the surface energy is untested."}, "notes": ["The cut leaves half of one plane on each side, and a face that ends in a whole plane can have very different values.", "The cut breaks 36.6 Li–O (2.04 to 2.43 Å) bonds per nm², for the two new faces together.", "The slab's two sides end in the same planes, but their atoms may lie differently, so its energy and stress are their means, and any pair of numbers has one for each.", "The slab is bare and stoichiometric. A learned potential (PET-OMat) chose its cut and starting positions, from which r²SCAN relaxed it, with its middle held. A reconstruction may have been missed.", "The values leave out spin–orbit coupling.", "The remaining notes are on the crystal's structure and ground state.", "In a wide-gap oxide of Ti, V, Nb, Ta, Mo or W, the gap in r²SCAN is typically 0 to 15% below the measured edge of absorption, by our tests."], "caution": "Some of these results are doubtful; see the notes after them.", "structure": {"cell": {"a": 6.007, "b": 5.983, "c": 12.771, "beta": 103.52}, "sites": [["Li", "2e", 0, 0.109, 0.25], ["Li", "2e", 0, 0.6668, 0.25], ["Li", "2f", 0.5, 0.6199, 0.25], ["Li", "4g", 0.1249, 0.1253, 0.5828], ["Li", "4g", 0.1739, 0.3767, 0.0915], ["Li", "4g", 0.3248, 0.125, 0.9245], ["Ta", "2f", 0.5, 0.0903, 0.25], ["Ta", "4g", 0.3008, 0.3773, 0.4164], ["O", "4g", 0.0928, 0.386, 0.9119], ["O", "4g", 0.0964, 0.1393, 0.4207], ["O", "4g", 0.2595, 0.1136, 0.7451], ["O", "4g", 0.2711, 0.3612, 0.2583], ["O", "4g", 0.4291, 0.3878, 0.5746], ["O", "4g", 0.4352, 0.1413, 0.0919]], "relaxed_in": "r²SCAN", "starting_structure": "a calculated one from the Materials Project", "slab": {"atoms": 144, "thickness_A": 17.5, "surface_cell": {"a": 5.98, "b": 12.77, "gamma": 90.0}}}, "values": {"mean_surface_energy_J_per_m2": 0.74, "ionisation_energy_eV": [5.98, 5.98], "electron_affinity_eV": [0.85, 0.86], "ionisation_energy_hse06_eV": [6.75, 6.75], "electron_affinity_hse06_eV": [0.53, 0.53], "mean_tensile_surface_stress_averaged_over_directions_N_per_m": 0.4, "outer_atoms_move_out_from_slab_middle_A": [{"Li": -0.14}, {"Li": -0.14}]}, "ground_state": {"method": "r²SCAN", "program": "dft", "energy_above_hull_meV_per_atom": 0, "magnetic_order": "none"}, "notes_on_the_results": {"notes": ["Relaxing forms new Li–O bonds of 1.92 Å in place of severed ones.", "It moves Li atoms by up to 1.6 Å, so the values are of a face that has rearranged, and may no longer end as it was cut."]}, "run_times": {"this_property": ["The learned potential PET-OMat, first guess at the structure, which DFT may not use (48 atoms): 9 s on 4 vCPUs (Intel Xeon).", "The learned potential PET-OMat, screening and relaxations of candidate slabs, 4 runs: from 1.7 min (at most 128 atoms, 1 face) to 16 min (at most 200 atoms, 8 faces) on 16 vCPUs (AMD EPYC), summing to 34 min.", "r²SCAN relaxation in a fixed cell, 6 runs (cell with vacuum): from 18 s (48 atoms, 9 k-points, 8 steps) to 2.6 min (240 atoms, 4 k-points, 8 steps) on 16 vCPUs (AMD EPYC), summing to 6.9 min.", "r²SCAN single point, 12 runs: from 7 s (48 atoms, 36 k-points) to 2.0 min (240 atoms, 6 k-points, cell with vacuum) on 16 vCPUs (AMD EPYC), summing to 6.7 min.", "r²SCAN single point (48 atoms, 6 k-points, cell with vacuum): 19 s on 4 vCPUs (AMD EPYC).", "r²SCAN single point with band energies, 4 runs: from 7 s (48 atoms, 24 k-points, bands at 1 k-point) to 4.6 min (240 atoms, 6 k-points, bands at 17 k-points, cell with vacuum) on 16 vCPUs (AMD EPYC), summing to 8.4 min.", "r²SCAN single point with band energies (48 atoms, 12 k-points, bands at 1 k-point): 15 s on 4 vCPUs (AMD EPYC).", "HSE06 single point with band energies (48 atoms, 12 k-points, bands at 4 k-points): 36 s on 16 vCPUs (AMD EPYC).", "HSE06 single point (144 atoms, 2 k-points, cell with vacuum): 50 min on 32 vCPUs (AMD EPYC).", "HSE06 single point, 2 runs (cell with vacuum): 4.3 min (48 atoms, 6 k-points) and 13 min (96 atoms, 3 k-points) on 16 vCPUs (AMD EPYC).", "Together these used 47 vCPU-hours.", "These runs were for 3 cuts of its faces together."]}}